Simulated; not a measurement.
{"formula": "C13H8F2O", "space_group": "C2/c", "property": "effective masses", "method": {"name": "r²SCAN+rVV10 without spin–orbit coupling or phonons, as the bare bands' conductivity masses, averaged over each edge's carriers at 300 K", "program": "The DFT code and BoltzTraP2 26.3.1"}, "notes": ["A carrier's mass is the harmonic mean over directions.", "The distance to the next band is the least at one k-point, among the states within 0.1 eV of the edge.", "A density-of-states mass gives the effective density of states at 300 K, and can lie under the conductivity mass where a band isn't parabolic.", "Values are capped at 50 mₑ. A heavier mass is only rough, and the interpolation's noise can make it far too light.", "Coordinates of k are in the reciprocal axes of the conventional cell.", "The remaining notes are on the crystal's structure and ground state.", "In a crystal of molecules, the gap in r²SCAN+rVV10 was typically 35 to 45% narrower than by G₀W₀ in our tests."], "structure": {"cell": {"a": 23.092, "b": 6.032, "c": 6.95, "beta": 100.27}, "sites": [["C", "4e", 0, 0.0324, 0.25], ["C", "8f", 0.0569, 0.1523, 0.2668], ["C", "8f", 0.0618, 0.3655, 0.1926], ["C", "8f", 0.1083, 0.0372, 0.3473], ["C", "8f", 0.1165, 0.4617, 0.1959], ["C", "8f", 0.1633, 0.1313, 0.354], ["C", "8f", 0.166, 0.342, 0.2763], ["H", "8f", 0.0231, 0.4583, 0.1294], ["H", "8f", 0.1041, 0.128, 0.9044], ["H", "8f", 0.1208, 0.374, 0.6373], ["H", "8f", 0.2033, 0.0455, 0.4174], ["O", "4e", 0, 0.8286, 0.25], ["F", "8f", 0.2193, 0.4354, 0.2804]], "relaxed_in": "r²SCAN+rVV10", "starting_structure": "a measured one from the Crystallography Open Database"}, "values": {"electron_mass_mₑ": 7.2, "electron_masses_by_direction_mₑ": {"along b": 4.8, "along c": 4.9, "normal to the bc plane": "over 50"}, "electron_density_of_states_mass_mₑ": 6.7, "effective_density_of_conduction_states_at_300_K_per_cm3": 4.3e+20, "conduction_bottom_at": "zone-boundary point k = (1, 0, 0)", "distance_to_the_next_conduction_band_eV": 0.18, "hole_mass_mₑ": 37, "hole_masses_by_direction_mₑ": {"along b": 26, "along c": 26, "normal to the bc plane": "over 50"}, "hole_density_of_states_mass_mₑ": 12, "effective_density_of_valence_states_at_300_K_per_cm3": 1e+21, "valence_top_at": "Γ", "distance_to_the_next_valence_band_eV": 0.0}, "ground_state": {"method": "r²SCAN+rVV10", "program": "dft", "energy_above_hull_meV_per_atom": 250, "magnetic_order": "none"}, "notes_on_the_results": {"notes": ["The conduction band comes within 0.02 eV of its bottom at Γ too.", "Electrons, whose edge lies at the zone-boundary point k = (1, 0, 0): 4.77 mₑ along b, 4.90 along c and 1100 normal to the bc plane, with a harmonic mean of 7.23. Their band comes within 0.02 eV of that edge at Γ, where the gap counts as direct. Their density-of-states mass, with all bands and valleys, is 6.67 mₑ. At the edge's own wavevector, the next band lies 0.49 eV higher. Among the states within 0.1 eV of the edge, that vertical distance falls to about 0.18 eV.", "Holes, whose edge lies at Γ: 26.1 mₑ along b, 26.1 along c and 190 normal to the bc plane, with a harmonic mean of 36.7. Their density-of-states mass, with all bands and valleys, is 12.0 mₑ. At the edge's own wavevector, the next band lies 0.13 eV lower. Among the states within 0.1 eV of the edge, that vertical distance falls to zero.", "The remaining notes are on the crystal's structure and ground state.", "Its volume ends 9% smaller and its cell's c ends 6% shorter than in the measured structure from which it began. The calculation leaves out thermal and zero-point expansion."], "on_the_method": {"known_error": "We have no test on crystals of molecules or on bands as narrow as its electrons' and holes', whose masses depend strongly on the functional, and whose real carriers often hop as small polarons."}}, "run_times": {"this_property": ["r²SCAN+rVV10 single point with band energies, 5 runs (48 atoms, 25 k-points): from 11 s (bands at 39 k-points) to 36 s (bands at 320 k-points) on 16 vCPUs (AMD EPYC), summing to 2.0 min.", "BoltzTraP2, band interpolation and Boltzmann transport (48 atoms, 7 bands, 357 irreducible k-points): 4 s on 4 vCPUs (Intel Xeon).", "Together these used 33 vCPU-minutes."]}}